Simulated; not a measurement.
{"formula": "InGaP2", "space_group": "R3m", "property": "surface energy and band edges", "of": {"face": "(1 0 -1 1)", "terminations": ["P, with In at 0.44 Å beneath it as cut", "Ga, with P at 0.41 Å beneath it as cut"]}, "method": {"name": "r²SCAN on a slab, with HSE06 for the band edges that are marked so", "program": "dft", "known_error": "We haven't tested such a face's values against measurement."}, "notes": ["The surface stress is rough: in our test on one face of a metal, it went from 0.8 to 1.9 N/m with the mesh and the thickness.", "The cut breaks 7.5 Ga–P (2.43 Å) and 3.7 In–P (2.50 Å) bonds per nm², for the two new faces together.", "The slab's two sides differ, so its energy and stress are their means, and any pair of numbers is in the order of the terminations.", "The slab is bare and stoichiometric. A learned potential (PET-OMat) chose its cut and starting positions, from which r²SCAN relaxed it, with its middle held. A reconstruction may have been missed."], "caution": "Some of these results are doubtful; see the notes after them.", "values": {"mean_surface_energy_J_per_m2": 0.93, "ionisation_energy_eV": null, "electron_affinity_eV": null, "mean_tensile_surface_stress_averaged_over_directions_N_per_m": 0.5, "outer_atoms_move_out_from_slab_middle_A": [{"P": -0.07}, {"Ga": -0.82}]}, "structure": {"cell": {"a": 4.014, "c": 19.761}, "sites": [["In", "3a", 0, 0, 0], ["Ga", "3a", 0, 0, 0.4997], ["P", "3a", 0, 0, 0.1293], ["P", "3a", 0, 0, 0.6187]], "relaxed_in": "r²SCAN", "starting_structure": "a calculated one from the Materials Project", "slab": {"atoms": 56, "thickness_A": 24.0, "surface_cell": {"a": 6.98, "b": 8.03, "gamma": 73.3}}}, "ground_state": {"method": "r²SCAN", "program": "dft", "energy_above_hull_meV_per_atom": 42, "magnetic_order": "none"}, "notes_on_the_results": {"notes": ["Once relaxed, the slab seems to have an electric field inside, which tilts its levels from one face to the other. So its levels are unreliable, and aren't given as values.", "Relaxing forms new P–P bonds of 2.24 Å, and doubles the face's cell.", "It moves Ga atoms by up to 1.2 Å, so the values are of a face that has rearranged, and may no longer end as it was cut.", "The slab has no gap, because its faces have states of their own or charge passes between them. Moments or a larger reconstruction could open a gap and lower the energy.", "The remaining notes are on the crystal's structure and ground state.", "Another structure of this formula, one from Alexandria in space group I-42d, lies 30 meV per atom below the crystal.", "At its size, the gap in r²SCAN is typically 20 to 40% too narrow, by our tests, and can be under half the real one."]}, "run_times": {"this_property": ["The learned potential PET-OMat, first guess at the structure, which DFT may not use (4 atoms): 8 s on 4 vCPUs (AMD EPYC).", "The learned potential PET-OMat, screening and relaxations of candidate slabs, 3 runs (at most 128 atoms): from 41 s (1 face) to 2.5 min (12 faces) on 16 vCPUs (AMD EPYC), summing to 4.0 min.", "r²SCAN relaxation in a fixed cell (28 atoms, 9 k-points, cell with vacuum, 4 steps): 4.2 min on 4 vCPUs (AMD EPYC 7571).", "r²SCAN relaxation in a fixed cell, 6 runs (cell with vacuum): from 12 s (28 atoms, 8 k-points, 4 steps) to 2.6 min (56 atoms, 30 k-points, 5 steps) on 16 vCPUs (AMD EPYC), summing to 5.4 min.", "r²SCAN single point, 8 runs: from 4 s (4 atoms, 108 k-points) to 1.7 min (28 atoms, 10 k-points, cell with vacuum) on 4 vCPUs, summing to 4.3 min.", "r²SCAN single point, 8 runs: from 18 s (40 atoms, 10 k-points, cell with vacuum) to 2.4 min (56 atoms, 56 k-points, cell with vacuum) on 16 vCPUs (AMD EPYC), summing to 6.9 min.", "r²SCAN single point (40 atoms, 20 k-points, cell with vacuum): 4 s on one H100 GPU.", "r²SCAN single point with band energies, 2 runs (40 atoms, cell with vacuum): 40 s (9 k-points, bands at 20 k-points) and 48 s (10 k-points, bands at 21 k-points) on 16 vCPUs (AMD EPYC).", "r²SCAN single point with band energies, 2 runs (4 atoms, bands at 1 k-point): 5 s (196 k-points) and 6 s (108 k-points) on 4 vCPUs (AMD EPYC).", "HSE06 single point with band energies (4 atoms, 196 k-points, bands at 1 k-point): 15 s on 16 vCPUs (AMD EPYC).", "HSE06 single point, 3 runs (cell with vacuum): from 3.7 min (28 atoms, 4 k-points) to 18 min (40 atoms, 9 k-points) on 16 vCPUs (AMD EPYC), summing to 27 min.", "Together these used 13 vCPU-hours and 4 s of an H100.", "These runs were for 3 cuts of its faces together."]}}